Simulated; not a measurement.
{"formula": "ErTiSi", "space_group": "P4/nmm", "property": "surface energy and work function", "of": {"face": "(1 0 1)", "termination": "half a plane of Si, with Ti at 0.85 Å beneath it as cut"}, "method": {"name": "r²SCAN on a slab", "program": "our DFT code", "known_error": "In our r²SCAN tests on four faces of Fe and Ni, work functions were 0.25 to 1.0 eV too low, and Fe's mean surface energy matched measurement; other magnets' are untested."}, "notes": ["The slab was started in the crystal's magnetic order, and no other was tried at the face.", "The surface stress is rough: in our test on one face of a metal, it went from 0.8 to 1.9 N/m with the mesh and the thickness.", "The moments are sizes, for each element's outermost atoms, however deep those lie. Each is within a sphere whose radius is about 0.4 of its atom's shortest bond, so a change in that bond at the face changes the value by that alone.", "The cut leaves half of one plane on each side, and a face that ends in a whole plane can have very different values.", "The slab is bare and stoichiometric. A learned potential (PET-OMat) chose its cut and starting positions, from which r²SCAN relaxed it. A reconstruction may have been missed, and no other thickness was tried.", "The remaining notes are on the crystal's structure and ground state.", "Er is calculated as trivalent, with its 4f electrons held in the core, so their moment and levels are left out. Its PAW file is pslibrary's, regenerated with an added f projector that was set by agreement with VASP.", "r²SCAN can give a metal moments that are too large, or that the real one lacks, and can choose the wrong order."], "structure": {"origin_choice": 2, "cell": {"a": 3.993, "c": 7.561}, "sites": [["Er", "2c", 0.25, 0.25, 0.3481], ["Ti", "2a", 0.75, 0.25, 0], ["Si", "2c", 0.25, 0.25, 0.7588]], "relaxed_in": "r²SCAN", "starting_structure": "a calculated one from the Materials Project", "slab": {"atoms": 18, "thickness_A": 10.6, "surface_cell": {"a": 3.99, "b": 8.55, "gamma": 90.0}}}, "values": {"surface_energy_J_per_m2": 1.83, "work_function_eV": 4.56, "tensile_surface_stress_averaged_over_directions_N_per_m": 0.7, "outer_atoms_move_out_from_slab_middle_A": {"Si": -0.18}, "moment_within_spheres_of_topmost_atoms_μB": {"Ti": 0.6}, "their_moment_within_spheres_in_the_crystal_μB": {"Ti": 0.67}}, "ground_state": {"method": "r²SCAN", "program": "our DFT code", "energy_above_hull_meV_per_atom": 0, "magnetic_order_without_4f_moments": "ferromagnetic"}, "notes_on_the_results": {"notes": ["The cut breaks 17.6 Er–Si (2.94 to 3.11 Å), 5.9 Er–Er (3.64 Å), 5.9 Er–Ti (3.30 Å), 5.9 Ti–Si (2.70 Å) and 5.9 Ti–Ti (2.82 Å) bonds per nm², for the two new faces together.", "Another cut of this face gives 1.86 J/m², as the mean of its two sides."]}, "run_times": {"this_property": ["The learned potential PET-OMat, first guess at the structure, which DFT may not use (6 atoms): 8 s on 4 vCPUs (AMD EPYC).", "The learned potential PET-OMat, screening and relaxations of candidate slabs, 3 runs (at most 96 atoms): from 27 s (1 face) to 62 s (12 faces) on 16 vCPUs, summing to 2.1 min.", "Our DFT code, r²SCAN relaxation in a fixed cell, 4 runs (spin-polarised, cell with vacuum): from 15 s (12 atoms, 100 k-points, 4 steps) to 2.5 min (18 atoms, 50 k-points, 6 steps) on 16 vCPUs (AMD EPYC), summing to 4.8 min.", "Our DFT code, r²SCAN single point, 7 runs (spin-polarised): from 17 s (6 atoms, 1,764 k-points) to 4.0 min (18 atoms, 98 k-points, cell with vacuum) on 16 vCPUs, summing to 9.4 min.", "Together these used 4.4 vCPU-hours.", "These runs were for 4 cuts of its faces together."]}}